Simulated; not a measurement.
{"formula": "BiInO3", "space_group": "Pna2_1", "property": "point defect", "of": {"defect": "O vacancy", "site": ["O", "4a", 0.1671, 0.163, 0.2254]}, "method": {"name": "DD-RSH-CAM supercell at one k-point, with the atoms held where r²SCAN left them after a search in PBEsol, and corrected for its size", "program": "VASP 6.6.1, with our DFT code for the band gap and the permittivities, and pydefect 0.10.1 for the correction", "known_error": "Seven anion vacancies' levels were 0.2 eV from measured ones on average."}, "notes": ["VASP then ran DD-RSH-CAM on seven of the defect's structures and on the perfect cell, with the atoms held. Those are the states that were stable in r²SCAN or might become so, and the hybrid hasn't tested any other charge. The valence-band top is the perfect cell's highest level, moved by r²SCAN's step from its k-point to the true top, and the gap of 4.8 eV is DD-RSH-CAM's by our DFT code. These values leave out spin–orbit coupling, which narrows the ground state's gap by 0.41 eV. DD-RSH-CAM's share of exact exchange falls from 100% at short range to 18% at long range, which is the inverse of the crystal's electronic permittivity, and is half way between at 0.4 Å.", "Only the nearest neighbours are listed, so longer bonds may be left out.", "In our tests on nine oxides of Zn, Cd or main-group metals, DD-RSH-CAM's gap was always wider than the measured one, by 0.7 eV on average. So this gap may be too wide, and levels may lie nearer one edge or both than is given.", "The remaining notes are on the crystal's structure and ground state.", "With spin–orbit coupling a gap in r²SCAN is usually too narrow, so it needn't be nearer the real one than the gap without."], "caution": "Some of these results are doubtful; see the notes after them.", "structure": {"cell": {"a": 5.965, "b": 5.624, "c": 8.436}, "sites": [["Bi", "4a", 0.062, 0.0049, 0], ["In", "4a", 0.0023, 0.5023, 0.2208], ["O", "4a", 0.0457, 0.611, 0.4619], ["O", "4a", 0.1671, 0.163, 0.2254], ["O", "4a", 0.2045, 0.197, 0.6427]], "relaxed_in": "r²SCAN", "starting_structure": "a calculated one from the Materials Project"}, "values": {"host_band_gap_eV": 4.8, "stable_charges": [2, 0], "further_charges_may_be_stable": true, "transition_levels": [{"charges": "+2/0", "above_valence_band_eV": 2.83, "below_conduction_band_eV": 1.97}]}, "ground_state": {"method": "r²SCAN", "program": "our DFT code", "energy_above_hull_meV_per_atom": 29, "magnetic_order": "none"}, "notes_on_the_results": {"notes": ["Charges from +2 to −4 were calculated, in a supercell of 80 atoms whose images lie 11.2 Å apart. There, at one mean-value k-point, away from Γ, VASP relaxed 20 defect structures with PBEsol, and then, with r²SCAN, the best at each charge that the defect held. A relaxation stops, often at its first step in the second functional, once it is predicted to gain under 4 meV more in the first or 8 meV in the second, and that gain is counted. One that runs out of steps may have up to 50 meV left. The size correction (after Kumagai and Oba) uses a static permittivity of 18 to 79 by axis. Of three sites it is on the one that is lowest at a charge of +2, by 0.04 and 0.06 eV in PBEsol. Its other charges were started only there, and on another site its levels may differ.", "The study in r²SCAN has these doubts. A charge more negative than −2 would be unusual for this defect, and isn't counted. Whether a charge more negative than 0 is stable isn't known, since that turns on an energy that this method can't give. The hybrid ran only on its structures, so a level beside a charge of −4 isn't settled here either.", "As the Fermi level rises through the gap, the defect's charge seems to go from +2 to 0, then −4. (+2/0) lies 2.83 eV above the valence-band top and 1.97 eV below the conduction-band bottom. It takes more than one electron at once (negative U), and there the charge +1 lies 0.15 eV higher. (0/−4) isn't settled, and came out 3.20 eV above the valence-band top and 1.60 eV below the conduction-band bottom. It takes more than one electron at once (negative U), and there the charge −1 lies 0.43 eV higher, −2 lies 0.42 eV higher and −3 lies 0.40 eV higher.", "Counting from the valence-band top, the study from r²SCAN's energies, in HSE06's gap of 4.2 eV, has (+2/0) at 2.34 eV; (0/−4) at 2.90 eV. That puts (+2/0) 1.84 eV and (0/−4) 1.27 eV below HSE06's conduction-band bottom. Not all of that study's levels are settled.", "At a charge of +2, its 2 nearest In (at first 2.15 to 2.21 Å away) move about 0.2 Å outwards, and its nearest Bi (at first 2.19 Å away) moves about 0.4 Å outwards. At a charge of 0, its 2 nearest In (at first 2.15 to 2.21 Å away) move by up to 0.4 Å inwards, and its nearest Bi (at first 2.19 Å away) moves about 0.2 Å outwards. At a charge of −4, one Bi atom nearby moves 1.5 Å towards the site, and then has 2 In at 2.78 to 2.85 Å, 6 O at 2.78 to 3.35 Å and 2 Bi at 3.04 to 3.44 Å.", "At a charge of −4, DD-RSH-CAM leaves a force of 1.0 eV/Å, net of any in the perfect cell, on an atom, so that state might gain up to some tenths of an eV by relaxing.", "At a charge of −4 the defect has more electrons than its kind usually holds. The extra electrons may be trapped on the host's atoms beside it, and no run shows whether they would be lower if trapped far away.", "The remaining notes are on the crystal's structure and ground state.", "Without spin–orbit coupling, a wide gap in r²SCAN of an oxide of Bi is typically within about 10% of the measured edge of absorption."]}, "run_times": {"this_property": ["Our DFT code, r²SCAN DFPT permittivity and Born charges with their ground state (20 atoms, 36 k-points, further k-points of its own for the field's response): 14 s on 16 vCPUs (AMD EPYC).", "Our DFT code, RPA@r²SCAN dielectric matrix at one q-point with its ground state (20 atoms, 2 k-points, 1,181 empty bands, 150 eV screening cutoff): 26 s on 16 vCPUs (AMD EPYC).", "Our DFT code, DD-RSH-CAM single point (20 atoms, 24 k-points): 61 s on 16 vCPUs (AMD EPYC).", "Our DFT code, DD-RSH-CAM's screened stand-in single point with band energies (20 atoms, 24 k-points, bands at 7 k-points): 2.5 min on 16 vCPUs (AMD EPYC).", "Our DFT code, r²SCAN single point (20 atoms, 36 k-points): 16 s on 4 vCPUs (AMD EPYC).", "Our DFT code, HSE06 single point with band energies (20 atoms, 24 k-points, bands at 7 k-points): 2.0 min on 16 vCPUs (AMD EPYC).", "Our DFT code, r²SCAN single point with band energies (20 atoms, 64 k-points, bands at 4 k-points): 19 s on 4 vCPUs (AMD EPYC).", "Our DFT code, r²SCAN DFPT Γ-point phonons, permittivity and Born charges with their ground state (20 atoms, 36 k-points, further k-points of its own for the field's response): 62 s on 16 vCPUs (AMD EPYC).", "pydefect, finite-size charge corrections, 29 runs: 2 to 3 s each on 4 vCPUs (AMD EPYC), summing to 66 s.", "Its runs, timed or not, include those on the perfect crystal, and the semilocal search for the defect's structures."]}}